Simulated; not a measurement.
{"step": "SiH2SiH2* → 2 SiH2*", "face": "MnP-type RhSi(011)", "about": "Part of a network of reactions for the thermal atomic layer deposition of RhSi on itself. The slab was cut from the crystal at rev-vdW-DF2's lattice (a = 5.570, b = 3.107, c = 6.393 Å), and is 7.0 Å thick, with its lowest 50% of atoms held and Si outermost. In rev-vdW-DF2 it had the lowest surface energy of 38 endings of 9 low-index faces that aren't polar, each in its smallest cell, at chemical potentials midway between those of the film's equilibria with its two neighbouring solids. In rev-vdW-DF2's tests of this slab with Cl, CO and an adatom, a finer k-mesh than the energies' moved an energy of adsorption by up to 0.02 eV (1.2%), and more held layers by 0.05 eV (3.8%), where the percentages are of those energies' mean size. The film is taken to be this form of the crystal, though it may grow in another, or be amorphous.", "method": "Plane-wave PAW DFT in our DFT code. rev-vdW-DF2 made the structures and vibrations, from starts that learned potentials proposed, and r²SCAN+rVV10, optB88-vdW and RPBE are single points on those structures. optB88-vdW is close kin to rev-vdW-DF2, so their agreement shows little, and RPBE has no dispersion, so it binds large fragments too weakly. A star marks what is adsorbed. Each fragment is alone in its cell on a clean face, where a film that grows is crowded and rough. Energies are electronic, with no zero-point energy unless they say so. The slab is Rh48Si48, with its lowest 48 atoms held, in a cell of 1.58 nm² by 22.5 Å, with a dipole correction. Its k-mesh is 2×2 shifted for structures and 2×2 shifted for energies, which are extrapolated from a Gaussian smearing of 0.2 eV. Each energy had a search for lower electronic states. rev-vdW-DF2's also tested for a magnet, and the other methods have spin only where it found one. Wavenumbers are with the slab held still, so by the reduced mass the stretch of a bond to one of its atoms is too low, by up to about half where that atom is much the lighter. Reactants and products are each at their lowest found, and apart, from runs that aren't among those timed here. Atoms count as bonded within 1.22 times the sum of their covalent radii plus 0.1 Å, and hollows of different stacking aren't told apart.", "search": "The learned potential PET-MAD began 18 scans and 40 guesses with the bonds half made, and refined the lowest, which it also tried at 24 other places. Another learned potential climbed from 32 copies of the lowest tops. A saddle from a separate search was tried too. DFT tried 4 of the lowest paths, and a lower one may exist. Moves between sites and conformers are taken to be faster than the step. One calculator jumped between all these structures, which is the likely cause of any warning on its trajectory's energy.", "known_errors": ["Against 15 barriers of small molecules on Ru, Rh, Ir and NiAl, derived from measurements (three are those of functionals that match molecular beams, one of them RPBE), the mean absolute error was 0.41 eV (46% of the mean size) in rev-vdW-DF2, 0.50 (55%) in r²SCAN+rVV10, 0.35 (39%) in optB88-vdW and 0.16 (18%) in RPBE. On average rev-vdW-DF2 put the 7 from the gas 0.56 eV (77%) too low, the 5 splittings on the surface 0.29 eV (31%) too low and the 3 recombinations 0.28 eV (22%) too high. In rev-vdW-DF2, 29 differences between them of over 0.2 eV (0.87 on average) were 58% off, and 86% had the right sign. So rev-vdW-DF2 missed our pass mark (0.2 eV and 25%, with differences under 50% off and 85% right in sign). RPBE met it. Trends between faces are barely tested. No measured case had a halogen, a precursor or a large ligand, or was on Mo or a silicide.", "A random 162 steps were searched again on PET-MAD alone, about three times as hard and from another seed. In rev-vdW-DF2 its top was over 0.1 eV lower (about 14% of a typical barrier) in 24, and that much higher in 11. Only 10 of the lower ones were converged saddles that lead to the products, and those were at most 0.5 eV lower.", "As a test of the program alone, VASP made r²SCAN+rVV10 single points on the same structures for 1099 steps of smaller fragments without spin. Its barriers differed from our DFT code's by a mean 0.004 eV (0.6% of their mean size), and by at most 0.03."], "outcome": "The top is a saddle that was converged on DFT's forces, with a negative curvature along its mode. DFT relaxations from its two sides gave the structures before and after it. Those could stop at 0.05 eV/Å, so either may be a shelf and no true minimum.", "top_above_the_reactants_eV": {"r²SCAN+rVV10": 0.52, "optB88-vdW": 0.52, "RPBE": 0.48}, "reaction_energy_eV": {"rev-vdW-DF2": -0.27, "r²SCAN+rVV10": -0.28, "optB88-vdW": -0.34, "RPBE": -0.2, "range": "0.14 eV, 51% of their mean size (0.07 eV without RPBE)", "signs": "agree"}, "rates": {"about": "By transition-state theory, at kT/h over the highest in free energy of the top and the two sides, with no tunnelling, diffusion or count of equivalent paths. Where two fragments meet, a constant is per site, and is to be multiplied by both coverages. The adsorbate's atoms vibrate harmonically on a rigid slab, with imaginary modes and those under 50 cm⁻¹ raised to that, which understates the entropy of what is loosely bound.", "°C": [200, 300, 400], "forward": {"rev-vdW-DF2_zero_point_change_to_the_top_eV": 0.02, "rev-vdW-DF2_prefactor_over_the_top_at_300_°C_per_s": "1.7e+13", "log10_rate_constant_per_s": {"rev-vdW-DF2": [6.8, 7.9, 8.8], "r²SCAN+rVV10": [7.4, 8.5, 9.2], "optB88-vdW": [7.4, 8.5, 9.2], "RPBE": [7.8, 8.8, 9.5], "range": [1.0, 0.9, 0.7], "range_without_RPBE": [0.6, 0.6, 0.4]}}, "backward": {"rev-vdW-DF2_zero_point_change_to_the_top_eV": -0.01, "rev-vdW-DF2_prefactor_over_the_top_at_300_°C_per_s": "2.1e+12", "log10_rate_constant_per_s": {"rev-vdW-DF2": [3.4, 5.0, 6.1], "r²SCAN+rVV10": [3.9, 5.4, 6.4], "optB88-vdW": [3.3, 4.9, 6.0], "RPBE": [5.1, 6.4, 7.3], "range": [1.8, 1.5, 1.3], "range_without_RPBE": [0.6, 0.5, 0.4]}}}, "in_rev-vdW-DF2": {"apart": {"SiH2SiH2*": "Si to 2 Rh and 1 Si; H to 1 Rh (×2); Si to 2 Rh", "SiH2*": "Si to 2 Rh"}, "along_the_path": {"before": {"eV_against_the_top_on_the_structures_mesh": -0.47, "parting_Si1–Si4_Å": 2.61, "bonded": "Si to 2 Rh and 1 Si; Si to 1 Rh and 1 Si"}, "top": {"eV_against_the_top_on_the_structures_mesh": 0.0, "parting_Si1–Si4_Å": 3.15, "bonded": "Si to 2 Rh; Si to 2 Rh and 2 Si"}, "after": {"eV_against_the_top_on_the_structures_mesh": -0.82, "parting_Si1–Si4_Å": 4.9, "bonded": "Si to 2 Rh; Si to 2 Rh and 1 Si; H to 1 Rh"}}, "at_the_top": {"bonds_to_the_slab_Å": {"Si1–Rh(s)": [2.35, 2.39], "Si4–Si(s)": [2.33, 2.52], "Si4–Rh(s)": [2.63, 2.9]}, "own_bonds_Å": {"Si1–H2": 1.5, "Si1–H3": 1.51, "Si4–H5": 1.51, "Si4–H6": 1.5}, "bader_charge_e": 0.67, "bader_charges_e": {"Si1": 1.78, "H2": -0.64, "H3": -0.64, "Si4": 1.41, "H5": -0.63, "H6": -0.6}, "work_function_eV": {"clean": 4.84, "with_it": 4.81}, "d_band_centre_of_the_bonded_atoms_when_clean_eV": -2.06, "largest_move_of_a_slab_atom_Å": 0.24, "wavenumbers_cm-1": "79i 80 156 226 293 327 398 453 472 483 514 616 913 951 2042 2064 2100 2109", "structure_Å": "Si1 0.00 0.00 1.30; H2 0.58 0.96 2.30; H3 -0.47 -1.20 2.09; Si4 -2.59 1.73 1.74; H5 -1.96 0.99 2.88; H6 -3.30 2.88 2.38; Rh(s) 1.17 -0.25 -0.72; Rh(s) -1.47 0.73 -0.42; Rh(s) -3.42 2.71 -0.87; Si(s) -1.24 3.13 0.14; Si(s) -3.83 0.46 0.22"}}, "run_times": ["a search for a fragment's poses with the learned potential PET-MAD (102 atoms): 132 s on 16 vCPUs (AMD EPYC).", "a search for a step's saddles with the learned potential PET-MAD (102 atoms): 1,136 s on 16 vCPUs (AMD EPYC).", "rev-vdW-DF2 search for a saddle and its ends in our DFT code, with the learned potential PET-MAD choosing the steps, 5 runs (102 atoms): 246 to 840 s each on 16 vCPUs (AMD EPYC).", "rev-vdW-DF2 relaxation of a slab in our DFT code (96 atoms): 34 s on 16 vCPUs (AMD EPYC).", "rev-vdW-DF2 single point on a slab in our DFT code, with a search for lower electronic states, 3 runs (96 to 102 atoms): 20 to 308 s each on 16 vCPUs (AMD EPYC).", "r²SCAN+rVV10 single point on a slab in our DFT code, with a search for lower electronic states, 2 runs (96 to 102 atoms): 98 to 129 s each on 16 vCPUs (AMD EPYC).", "optB88-vdW single point on a slab in our DFT code, with a search for lower electronic states, 2 runs (96 to 102 atoms): 34 to 39 s each on 16 vCPUs (AMD EPYC).", "RPBE single point on a slab in our DFT code, with a search for lower electronic states, 2 runs (96 to 102 atoms): 19 to 26 s each on 16 vCPUs (AMD EPYC).", "searches for saddles and their ends with a learned potential, and not DFT (102 atoms): 22 s on one shared H100.", "rev-vdW-DF2 force constants of an adsorbate by finite differences in our DFT code (102 atoms): 662 s on 16 vCPUs (AMD EPYC)."]}